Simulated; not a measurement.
{"formula": "Sr2InGaS5", "space_group": "Cmc2_1", "property": "phonon spectrum", "method": {"name": "harmonic phonons by finite displacements in r²SCAN", "program": "The DFT code for the forces and phonopy 4.13 for the dynamical matrices, with our own scripts for the force constants, their interpolation and the sums", "known_error": "In our tests of r²SCAN on insulators without moments, the highest optical frequency at Γ, without any longitudinal shift, was typically 1.3% from the measured one (91 crystals) and the entropy at 298 K 1.2% (62), with nine in ten within about 6 and 4%, but one soft polar mode was 30% too low. Those tests had phonopy's usual interpolation, and not this one, which hasn't been tested against measurement. It's least sure for the softest sound waves, which it can make too stiff or too soft, and so for the displacements, above all in layers, chains or molecules."}, "notes": ["The force constants are from frozen waves at 6 distinct wavevectors, on a superlattice that is at least 7 Å across.", "The LO–TO splitting is from Born charges and ε∞ found by perturbation theory with r²SCAN.", "The optical frequencies at Γ are without the shift of the longitudinal modes.", "On a superlattice under 10 Å across the displacements may be off by 5% or more, since it has few of the long waves on which they rest.", "The sums over the modes are given whether or not the crystal survives to each temperature, and leave out anharmonicity and thermal expansion.", "An instability between the calculated wavevectors could be missed, as could a weak one to a uniform strain.", "The Debye temperature is that of a Debye spectrum with the same mean frequency, and can lie far from the usual one, which rests on the sound waves.", "Wavevectors q are in the reciprocal axes of the conventional cell. After ≡ comes the shortest equivalent one.", "The remaining notes are on the crystal's structure and ground state.", "The gap in r²SCAN is typically 20 to 30% too narrow, by our tests."], "values": {"has_imaginary_modes": false, "highest_frequency_cm-1": 401, "optical_frequencies_at_gamma_cm-1": [48, 58, 60, 64, 68, 73, 73, 77, 81, 84, 88, 89, 94, 98, 99, 105, 109, 112, 119, 120, 135, 142, 146, 164, 167, 183, 190, 192, 194, 200, 200, 206, 216, 218, 222, 228, 233, 259, 260, 272, 288, 298, 299, 300, 300, 309, 310, 322, 324, 377, 399], "highest_longitudinal_frequency_at_gamma_cm-1": 401, "frequencies_at_zone_boundary_cm-1": {"q = (1, 0, 0) ≡ (0, 1, 0)": [32, 40, 46, 48, 48, 52, 62, 64, 64, 76, 80, 82, 84, 84, 86, 91, 99, 101, 103, 109, 112, 117, 123, 134, 139, 157, 164, 168, 184, 191, 194, 195, 196, 201, 213, 216, 219, 222, 234, 250, 261, 270, 275, 280, 298, 299, 307, 308, 310, 311, 328, 339, 377, 401], "q = (1, 0, 1/2) ≡ (0, 1, 1/2)": [32, 32, 50, 50, 52, 52, 63, 63, 70, 70, 78, 78, 88, 88, 90, 90, 98, 98, 102, 102, 117, 117, 129, 129, 144, 144, 166, 166, 187, 187, 196, 196, 197, 197, 219, 219, 219, 219, 240, 240, 268, 268, 277, 277, 299, 299, 307, 307, 311, 311, 330, 330, 392, 392], "q = (0, 0, 1/2)": [32, 32, 38, 38, 54, 54, 69, 69, 73, 73, 73, 73, 84, 84, 91, 91, 98, 98, 106, 106, 125, 125, 129, 129, 145, 145, 163, 163, 186, 186, 197, 197, 198, 198, 218, 218, 219, 219, 242, 242, 263, 263, 284, 284, 299, 299, 300, 300, 314, 314, 324, 324, 395, 395], "q = (1/2, 1/2, 0)": [57, 58, 67, 68, 74, 79, 84, 85, 89, 90, 99, 102, 103, 110, 114, 120, 123, 123, 132, 135, 142, 143, 157, 159, 166, 169, 173, 175, 196, 199, 210, 213, 223, 229, 231, 236, 239, 245, 248, 250, 267, 267, 276, 276, 291, 291, 295, 296, 303, 305, 328, 329, 369, 376], "q = (1/2, 1/2, 1/2)": [57, 57, 68, 68, 77, 77, 84, 84, 90, 90, 99, 99, 108, 108, 115, 115, 125, 125, 131, 131, 152, 152, 156, 156, 160, 160, 178, 178, 195, 195, 213, 213, 227, 227, 234, 234, 242, 242, 248, 248, 267, 267, 276, 276, 291, 291, 296, 296, 304, 304, 328, 328, 372, 372]}, "dispersion_cm-1": {"(ζ, 0, 0)": {"ζ = 0": [0, 0, 0, 48, 58, 60, 64, 68, 73, 73, 77, 81, 84, 88, 91, 94, 98, 99, 105, 109, 112, 119, 120, 142, 142, 146, 164, 167, 184, 190, 192, 193, 199, 206, 209, 219, 222, 228, 233, 259, 260, 262, 272, 288, 299, 300, 300, 309, 310, 322, 324, 338, 377, 399], "ζ = 1/2*": [57, 58, 67, 68, 75, 79, 84, 85, 88, 90, 100, 101, 103, 108, 114, 120, 123, 123, 133, 134, 143, 143, 157, 160, 165, 168, 173, 176, 196, 199, 211, 212, 225, 227, 233, 234, 242, 244, 248, 249, 267, 267, 276, 276, 291, 291, 295, 296, 303, 305, 328, 329, 369, 376], "ζ = 1": [32, 40, 46, 48, 48, 52, 62, 64, 64, 76, 80, 82, 84, 84, 86, 91, 99, 101, 103, 109, 112, 117, 123, 134, 139, 157, 164, 168, 184, 191, 194, 195, 196, 201, 213, 216, 219, 222, 234, 250, 261, 270, 275, 280, 298, 299, 307, 308, 310, 311, 328, 339, 377, 401]}, "(0, ζ, 0)": {"ζ = 0": [0, 0, 0, 48, 58, 60, 64, 73, 73, 77, 79, 81, 84, 89, 90, 96, 98, 99, 105, 110, 113, 119, 120, 135, 142, 148, 167, 170, 183, 190, 192, 193, 200, 202, 206, 216, 222, 228, 229, 259, 260, 268, 272, 288, 298, 299, 300, 307, 309, 311, 324, 341, 377, 401], "ζ = 1/2*": [22, 26, 30, 47, 54, 58, 59, 66, 74, 78, 80, 81, 82, 87, 88, 95, 98, 100, 104, 107, 110, 121, 122, 135, 140, 152, 167, 169, 184, 191, 193, 194, 199, 201, 210, 215, 222, 223, 232, 254, 261, 270, 274, 283, 298, 299, 304, 308, 309, 311, 326, 340, 377, 401], "ζ = 1": [32, 40, 46, 48, 48, 52, 62, 64, 64, 76, 80, 82, 84, 84, 86, 91, 99, 101, 103, 109, 112, 117, 123, 134, 139, 157, 164, 168, 184, 191, 194, 195, 196, 201, 213, 216, 219, 222, 234, 250, 261, 270, 275, 280, 298, 299, 307, 308, 310, 311, 328, 339, 377, 401]}, "(0, 0, ζ)": {"ζ = 0": [0, 0, 0, 52, 58, 60, 64, 68, 73, 73, 77, 81, 86, 88, 89, 94, 98, 105, 105, 109, 112, 120, 123, 135, 143, 146, 164, 167, 183, 190, 192, 193, 199, 200, 216, 219, 219, 222, 233, 249, 260, 268, 277, 288, 298, 299, 300, 300, 310, 316, 322, 327, 391, 399], "ζ = 1/4*": [17, 20, 28, 46, 52, 62, 68, 69, 73, 73, 74, 79, 83, 86, 90, 94, 97, 102, 104, 106, 119, 123, 125, 133, 143, 146, 163, 165, 184, 188, 194, 195, 199, 199, 217, 218, 218, 221, 236, 247, 261, 266, 280, 287, 298, 299, 300, 300, 311, 316, 322, 326, 392, 398], "ζ = 1/2": [32, 32, 38, 38, 54, 54, 69, 69, 73, 73, 73, 73, 84, 84, 91, 91, 98, 98, 106, 106, 125, 125, 129, 129, 145, 145, 163, 163, 186, 186, 197, 197, 198, 198, 218, 218, 219, 219, 242, 242, 263, 263, 284, 284, 299, 299, 300, 300, 314, 314, 324, 324, 395, 395]}}, "density_of_states": {"bin_width_cm-1": 25, "percent_of_modes": [0, 3, 10, 12, 11, 8, 6, 7, 8, 9, 6, 8, 6, 3, 1, 3, 0]}, "mean_frequency_cm-1": 183, "mean_frequency_by_element_cm-1": {"Sr": 110, "In": 115, "Ga": 179, "S": 226}, "debye_temperature_of_the_mean_frequency_K": 350, "widest_gap_cm-1": 28, "branch_groups": [{"branches": 52, "range_cm-1": [0, 341], "kinetic_energy_percent": {"S": 55, "Sr": 23, "In": 12, "Ga": 10}}, {"branches": 2, "range_cm-1": [369, 401], "kinetic_energy_percent": {"S": 72, "Ga": 28}}], "zero_point_energy_meV_per_atom": 33.9, "vibrational_free_energy_meV_per_atom": {"50 K": 33, "100 K": 29, "200 K": 11, "298 K": -19, "600 K": -150, "1000 K": -384}, "vibrational_entropy_J_per_K_mol_atoms": {"50 K": 3.8, "100 K": 11.4, "200 K": 24.0, "298 K": 32.9, "600 K": 49.6, "1000 K": 62.2}, "isochoric_heat_capacity_J_per_K_mol_atoms": {"50 K": 7.2, "100 K": 14.8, "200 K": 21.2, "298 K": 23.1, "600 K": 24.5, "1000 K": 24.8}, "isochoric_specific_heat_at_298_K_J_per_g_K": 0.399, "mean_on_site_force_constant_N_per_m": {"Sr": 74, "In": 122, "Ga": 178, "S": 109}, "rms_displacement_along_one_axis_at_298_K_Å": {"Sr": 0.11, "In": 0.107, "Ga": 0.099, "S": 0.106}, "rms_displacement_along_one_axis_at_0_K_Å": {"Sr": 0.046, "In": 0.042, "Ga": 0.044, "S": 0.054}, "rms_displacement_by_axis_at_298_K_Å": {"Sr": {"a": 0.088, "b": 0.121, "c": 0.117}, "In": {"a": 0.087, "b": 0.125, "c": 0.106}, "Ga": {"a": 0.092, "b": 0.106, "c": 0.099}, "S": {"a": 0.098, "b": 0.117, "c": 0.102}}}, "structure": {"cell": {"a": 3.868, "b": 18.013, "c": 12.096}, "sites": [["Sr", "4a", 0, 0.1134, 0], ["Sr", "4a", 0, 0.1227, 0.3698], ["In", "4a", 0, 0.2186, 0.6521], ["Ga", "4a", 0, 0.4399, 0.2379], ["S", "4a", 0, 0.0471, 0.6324], ["S", "4a", 0, 0.2854, 0.0081], ["S", "4a", 0, 0.3171, 0.2971], ["S", "4a", 0, 0.3557, 0.6814], ["S", "4a", 0, 0.4979, 0.4005]], "relaxed_in": "r²SCAN", "starting_structure": "a calculated one from the Alexandria database"}, "ground_state": {"method": "r²SCAN", "program": "dft", "energy_above_hull_meV_per_atom": 20, "magnetic_order": "none"}, "notes_on_the_results": {"notes": ["For the interpolation, each force constant, apart from the dipoles' part, which is summed by Ewald's method, is shared among its pair's periodic images, with weights that fall as the seventh power of their distance, and the shares are then adjusted to meet Born and Huang's conditions of rotational invariance and zero stress. That leaves the modes at the superlattice's own wavevectors as they were calculated.", "The zone's boundary is listed only where a wave doubles the cell. The softest mode there has 50% of its kinetic energy on Sr, 32% on In and 18% on S. Sr moves furthest.", "The dispersion's lines are in the reciprocal axes of the conventional cell, and run from Γ up to the wave that doubles the primitive cell. A point with * is interpolated, which is least sure for the lowest branches, and can make a real mode imaginary, or an imaginary one real. At ζ = 0 the longitudinal modes have their shift for that direction. On a superlattice under 10 Å across, a low mode with * can be off by half or more, as one was in our test of HfVGe."]}, "run_times": {"this_property": ["r²SCAN single point (18 atoms, 80 k-points): 42 s on 4 vCPUs (AMD EPYC).", "r²SCAN single point, 144 runs: from 11 s (18 atoms, 80 k-points) to 65 s (36 atoms, 40 k-points) on 16 vCPUs, summing to 66 min.", "r²SCAN DFPT permittivity and Born charges with their ground state (18 atoms, 40 k-points, further k-points of its own for the field's response): 53 s on 16 vCPUs (AMD EPYC).", "phonopy, phonon spectrum and thermal properties from given force constants (18 atoms): 3 s on 4 vCPUs (AMD EPYC).", "phonopy, phonon spectrum and thermal properties from given force constants (18 atoms): 27 s on 1 vCPU (Intel Xeon).", "phonopy, phonon density of states from given force constants (18 atoms): 7 s on 1 vCPU (Intel Xeon).", "phonopy, phonon dispersion from given force constants (18 atoms): 1 s on 1 vCPU (Intel Xeon).", "Together these used 18 vCPU-hours."]}}